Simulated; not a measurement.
{"formula": "AuTeO4", "space_group": "P2_1/c", "property": "band gap", "method": {"name": "HSE06, without phonons or spin–orbit coupling", "program": "dft", "known_error": "We have no test on such magnets, and in our tests on 44 magnetic insulators of 3d metals HSE06 missed the measured gap by 0.7 eV on average."}, "notes": ["HSE06's band edges were sought on its k-mesh, at points where the ground state's bands lie at or near their edges, and where its own levels pointed to a narrower gap. So a place that symmetry doesn't fix is usually taken from those bands, and is only rough.", "HSE06 with spin–orbit coupling isn't set up here for magnets.", "Spin–orbit coupling, which is left out, may change this gap.", "Coordinates of k are in the reciprocal axes of the conventional cell.", "The remaining notes are on the crystal's structure and ground state.", "Without a U, r²SCAN can turn an insulating oxide or halide with moments into a metal.", "r²SCAN can give a metal moments that are too large, or that the real one lacks, and can choose the wrong order."], "values": {"band_gap_eV": 0.63, "gap_type": "indirect", "valence_top_at": "near k = (0.49, 0.41, −0.42)", "conduction_bottom_at": "Γ", "least_direct_gap_eV": 0.76, "least_direct_gap_at": "Γ", "band_gap_with_spin_orbit_eV": null, "sizes_of_the_largest_moments_within_atomic_spheres_μB": {"Au": 0.48}}, "structure": {"cell": {"a": 5.807, "b": 4.825, "c": 5.392, "beta": 105.66}, "sites": [["Au", "2a", 0, 0, 0], ["Te", "2d", 0.5, 0, 0.5], ["O", "4e", 0.1763, 0.1372, 0.3707], ["O", "4e", 0.3986, 0.6809, 0.2776]], "relaxed_in": "r²SCAN", "starting_structure": "a calculated one from the Alexandria database"}, "ground_state": {"method": "r²SCAN", "program": "dft", "energy_above_hull_meV_per_atom": 72, "band_gap_eV": 0.0, "band_gap_with_spin_orbit_eV": 0.0, "magnetic_order": "antiferromagnetic"}, "notes_on_the_results": {"notes": ["The structure was relaxed as a metal's, since r²SCAN leaves it no gap."]}, "run_times": {"this_property": ["HSE06 single point with band energies, 2 runs (12 atoms, 120 k-points, spin-polarised): 70 s (bands at 5 k-points) and 72 s (bands at 9 k-points) on 16 vCPUs (AMD EPYC)."]}}